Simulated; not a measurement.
{"title": "The resistivity that dilute N adds to Al3Y", "method": "Plane-wave PAW DFT in our DFT code, at 570 eV with a Fermi–Dirac smearing of 0.1 eV. In a small cell of 72 sites, r²SCAN relaxed each defect from one or more shaken starts with no symmetry, and the lowest end was searched for lower electronic and magnetic states in each functional but LAK, which is run without spin, and only where r²SCAN finds no moment. A moment that gains under 0.01 eV is dropped. That form, and up to two within 0.2 eV of it, were then relaxed with their symmetry held in a large cell of 288 sites at the crystal's own lattice, which chose between them. The resistivity is that of a lone defect in the infinite metal, to all orders in the large cell's self-consistent potential (on 3×3×3 k-points), and is averaged over its equivalent sites and orientations. One at.% is one defect for each 100 of the crystal's atoms. At the Y site and the Al site, a separate search in that small cell began with the guest in holes beside the empty site, or in the place of an unlike neighbour that had moved onto it. A few of its lowest new ends were further starts, and were ranked in the large cell too. One is taken if it's lower by about 0.02 eV or more. At the Y site, a lower form of another sort, with the guest well off that site or a host atom off its own, is given separately, as a pair. Its gain is from the final runs, while the energies of the next lowest ends are the relaxations', so the two can differ. PBEsol, RPBE and LAK take the same structure, scaled to their own volume of the crystal. It's the cold, dilute limit, with no phonons, clusters or Kondo effect, and with no spin–orbit coupling unless that is named.", "our tests": "In our r²SCAN tests on about ten symmetric defects in six good metals, a denser mesh or a smearing of 0.04 eV changed the resistivity by at most 2%, and a cell of half the size by at most 4% (or 5% for one very weak scatterer). On 28 impurities' places, about twice as many fresh starts of the same kinds found nothing lower by more than about 0.01 eV, but other kinds of start often did. The functionals' spread is no bound on the error. Every guest between the sites also had a separate search, which began with it in a host atom's place. That found a lower form for about one in twelve, all in compounds, and their records give that form or tell of it. About half of all the guests between the sites also had a wider search in VASP, which led to a form lower than ours for about 4% of them, so some of the rest probably have one too. Where H, B, C, N, O, F, P, S, Cl or Ar stands for a host atom, it was also searched from farther off that site. That found a lower form or pair at about one site in five, as their records say. Other guests had that search only in a few roomy hosts. About 600 of the searched sites also had a wider search in VASP, which led to a still lower form or pair at about 4% of them, so some of the rest probably have one too.", "lab check": "This method passed its lab check on elemental metals. The main method differed from the measured residual resistivities of 67 solutes and vacancies, in 12 elemental metals, by 30% on average, where our limit for passing is 35%. The 6 vacancies were off by a factor of 1.6 on average (5 too high), and the 12 solutes in cobalt by a factor of 1.6 on average (11 too low). The worst was a magnetic solute, too low by a factor of 4.9 in r²SCAN, but within a quarter in three other functionals. The main method differed from 6 less certain values, among them Ru's only two, by a factor of 2.3 on average. We found no measurement for Rh, Ir or a compound.", "host": {"formula": "Al3Y", "structure": "D019", "space group": "P6_3/mmc (194)", "a, b and c in r²SCAN, Å": [6.298, 6.298, 4.569]}, "defects": [{"defect": "N between the sites", "the added resistivity in the dilute limit, in µΩ·cm per at.%, as a mean over directions": {"r²SCAN": 41.5, "PBEsol": 41.1, "RPBE": 42.5, "LAK": 40.0}, "the methods' range, as % of their mean": 6, "that resistivity along each axis, in r²SCAN": {"a": 56.3, "c": 12.0}, "that resistivity from the small cell, in r²SCAN": {"relaxed": 43.0}, "the relaxed defect, in r²SCAN": {"nearest atoms' distances from it, Å (and those of their sites in the perfect crystal)": ["3 Al at 1.96 (2.05)", "2 Y at 2.35 (2.28)"], "largest move of a host atom, Å": 0.09, "swelling of the crystal at a fixed number of sites, Å³, from the stress": 1.7, "Bader charge, e": -2.39, "host atoms' median Bader charges, e": {"Y": 1.43, "Al": -0.48}}, "search": {"starts": 11, "of which ended in this form": 1, "next lowest ends, in r²SCAN": [{"eV higher, in the small cell": 0.39, "nearest atoms": {"Al": 2}, "shortest distance, Å": 1.85}, {"eV higher, in the small cell": 0.88, "nearest atoms": {"Al": 4, "Y": 2}, "shortest distance, Å": 2.09}, {"eV higher, in the small cell": 1.08, "nearest atoms": {"Al": 3, "Y": 1}, "shortest distance, Å": 1.84}]}}, {"defect": "N bound to a vacancy on the Y site", "the added resistivity in the dilute limit, in µΩ·cm per at.%, as a mean over directions": {"r²SCAN": 58.3, "PBEsol": 58.4, "RPBE": 58.0, "LAK": 56.6}, "the methods' range, as % of their mean": 3, "that resistivity along each axis, in r²SCAN": {"a": 77.6, "c": 19.8}, "that resistivity from the small cell, in r²SCAN": {"relaxed": 58.4, "with the host's atoms left on their sites": 57.5}, "the relaxed defect, in r²SCAN": {"nearest atoms' distances from it, Å (and those of their sites in the perfect crystal)": ["3 Al at 1.87 (2.06)", "1 Y at 2.29 (2.20)"], "largest move of a host atom, Å": 0.22, "distance from the site's middle, Å": 2.37, "swelling of the crystal at a fixed number of sites, Å³, from the stress": -6.5, "Bader charge, e": -2.4, "host atoms' median Bader charges, e": {"Y": 1.43, "Al": -0.48}}, "search": {"starts": 10, "of which ended in this form": 1, "next lowest ends, in r²SCAN": [{"eV higher, in the small cell": 0.57, "nearest atoms": {"Al": 4, "Y": 1}, "shortest distance, Å": 1.99}, {"eV higher, in the small cell": 0.59, "nearest atoms": {"Al": 4}, "shortest distance, Å": 1.88}, {"eV higher, in the small cell": 1.35, "nearest atoms": {"Al": 4}, "shortest distance, Å": 1.9}]}, "doubts": ["Some of these results are doubtful; see the notes after them."], "notes_on_the_results": {"doubts": ["In r²SCAN it's only metastable, since the same atoms are 0.25 eV lower as a pair: N in a hole 3.6 Å from a vacancy on the Y site."]}}, {"defect": "N in a hole 2.8 Å from a vacancy on the Al site", "the added resistivity in the dilute limit, in µΩ·cm per at.%, as a mean over directions": {"r²SCAN": 61.7, "PBEsol": 61.3, "RPBE": 61.8, "LAK": 59.8}, "the methods' range, as % of their mean": 3, "that resistivity along each axis, in r²SCAN": {"a": 80.0, "c": 24.9}, "that resistivity from the small cell, in r²SCAN": {"relaxed": 61.7, "with the host's atoms left on their sites": 64.0}, "the relaxed defect, in r²SCAN": {"nearest atoms' distances from it, Å (and those of their sites in the perfect crystal)": ["2 Al at 1.87 (1.81)", "2 Y at 2.29 (2.39)"], "largest move of a host atom, Å": 0.11, "distance from the site's middle, Å": 2.75, "swelling of the crystal at a fixed number of sites, Å³, from the stress": 0.5, "Bader charge, e": -2.25, "host atoms' median Bader charges, e": {"Y": 1.43, "Al": -0.48}}, "search": {"starts": 11, "of which ended in this form": 1, "next lowest ends, in r²SCAN": [{"eV higher, in the large cell": 0.62, "nearest atoms": {"Al": 4, "Y": 1}, "shortest distance, Å": 1.92}, {"eV higher, in the large cell": 0.7, "nearest atoms": {"Al": 1, "Y": 2}, "shortest distance, Å": 1.86}, {"eV higher, in the small cell": 0.88, "nearest atoms": {"Al": 3}, "shortest distance, Å": 1.87}]}}], "lower pairs": [{"defect": "N in a hole 3.6 Å from a vacancy on the Y site", "the added resistivity in the dilute limit, in µΩ·cm per at.%, as a mean over directions": {"r²SCAN": 65.7, "PBEsol": 66.2, "RPBE": 66.0, "LAK": 63.8}, "the methods' range, as % of their mean": 4, "its energy less that of N bound to a vacancy on the Y site, which has the same atoms, eV": {"r²SCAN": -0.25, "PBEsol": -0.34, "RPBE": -0.2}, "that resistivity along each axis, in r²SCAN": {"a": 86.5, "c": 24.0}, "that resistivity from the small cell, in r²SCAN": {"relaxed": 63.9, "with the host's atoms left on their sites": 68.9}, "the relaxed defect, in r²SCAN": {"nearest atoms' distances from it, Å (and those of their sites in the perfect crystal)": ["2 Al at 1.94 (2.02)", "1 Al at 1.98 (2.12)", "2 Y at 2.36 (2.29)"], "largest move of a host atom, Å": 0.24, "distance from the site's middle, Å": 3.57, "swelling of the crystal at a fixed number of sites, Å³, from the stress": -9.8, "Bader charge, e": -2.4, "host atoms' median Bader charges, e": {"Y": 1.43, "Al": -0.48}}, "search": {"starts": 11, "of which ended in this form": 1, "next lowest ends, in r²SCAN": [{"eV higher, in the large cell": 0.26, "nearest atoms": {"Al": 3, "Y": 1}, "shortest distance, Å": 1.87}]}}], "where it sits": {"about": "Each place's energy over the lowest one's, in eV, with any host atom that it replaces returned to the crystal. Vibrations are left out, and this doesn't say how much dissolves. The energies depend on the host's chemical potentials, and are given at the two outer bounds, where one of its own point defects costs nothing. A compound that forms a second phase first can stop an eV or more short of either. A functional is left out if those defects lack it, or if in it they would form by themselves. A place that is lowest at both bounds is lowest at any composition, and otherwise these don't settle it.", "at the bound that is rich in Al": {"between the sites": {"r²SCAN": 0.0, "PBEsol": 0.0, "RPBE": 0.0}, "bound to a vacancy on the Y site": {"r²SCAN": 0.47, "PBEsol": 0.84, "RPBE": 0.5}, "in a hole 2.8 Å from a vacancy on the Al site": {"r²SCAN": 1.91, "PBEsol": 1.93, "RPBE": 1.69}, "in a hole 3.6 Å from a vacancy on the Y site": {"r²SCAN": 0.23, "PBEsol": 0.5, "RPBE": 0.3}}, "at the bound that is rich in Y": {"between the sites": {"r²SCAN": 0.0, "PBEsol": 0.0, "RPBE": 0.0}, "bound to a vacancy on the Y site": {"r²SCAN": 4.02, "PBEsol": 3.89, "RPBE": 3.57}, "in a hole 2.8 Å from a vacancy on the Al site": {"r²SCAN": 0.73, "PBEsol": 0.92, "RPBE": 0.66}, "in a hole 3.6 Å from a vacancy on the Y site": {"r²SCAN": 3.77, "PBEsol": 3.55, "RPBE": 3.37}}, "halfway between those": {"between the sites": {"r²SCAN": 0.0, "PBEsol": 0.0, "RPBE": 0.0}, "bound to a vacancy on the Y site": {"r²SCAN": 2.24, "PBEsol": 2.36, "RPBE": 2.04}, "in a hole 2.8 Å from a vacancy on the Al site": {"r²SCAN": 1.32, "PBEsol": 1.43, "RPBE": 1.18}, "in a hole 3.6 Å from a vacancy on the Y site": {"r²SCAN": 2.0, "PBEsol": 2.03, "RPBE": 1.84}}}, "series": ["The resistivity of N between the sites in conductors for wiring", "The resistivity of foreign atoms between the sites of Al3Y", "The resistivity of N in place of an atom in conductors for wiring", "The resistivity of foreign atoms on the Y site of Al3Y", "The resistivity of foreign atoms on the Al site of Al3Y", "The resistivity of N paired with a vacancy or a displaced atom in conductors for wiring"], "structures, in r²SCAN": {"crystal": {"primitive vectors, Å": [[0.0, 0.0, 4.5685], [6.2984, 0.0, 0.0], [-3.1492, 5.4545, 0.0]], "atoms, Å": ["Y 0 3.6364 1.1421", "Y 3.1492 1.8182 3.4264", "Al 0 1.5817 3.4264", "Al 1.7794 4.6637 3.4264", "Al -1.7794 4.6637 3.4264", "Al 3.1492 3.8728 1.1421", "Al 1.3698 0.7909 1.1421", "Al 4.9286 0.7909 1.1421"], "supercell, in primitive vectors": [[4, 0, 0], [0, 3, 0], [0, 0, 3]]}, "N between the sites": {"place in the crystal, Å": [3.149, 1.818, 1.142], "nearest atoms, from there": ["N 0 0 0", "Al 0 1.961 0", "Al -1.699 -0.981 0", "Al 1.699 -0.981 0", "Y 0 0 2.349", "Y 0 0 -2.349", "Y -3.23 1.865 0", "Y 0 -3.73 0", "Y 3.23 1.865 0", "Al -3.14 -0.222 2.283", "Al -1.378 2.83 2.283", "Al 1.762 -2.608 2.283", "Al -1.762 -2.608 2.283", "Al 3.14 -0.222 2.283", "Al 1.378 2.83 2.283", "Al -3.14 -0.222 -2.283", "Al -1.378 2.83 -2.283", "Al 1.762 -2.608 -2.283", "Al -1.762 -2.608 -2.283", "Al 3.14 -0.222 -2.283", "Al 1.378 2.83 -2.283", "Al -1.392 4.398 0", "Al 3.113 -3.404 0", "Al 4.505 -0.994 0", "Al 1.392 4.398 0", "Al -4.505 -0.994 0", "Al -3.113 -3.404 0"]}, "N bound to a vacancy on the Y site": {"place in the crystal, Å": [0.0, 3.636, 1.142], "nearest atoms, from there": ["N 0 0 -2.371", "Al 0 -1.864 -2.172", "Al 1.615 0.932 -2.172", "Al -1.615 0.932 -2.172", "Al 0 -1.838 2.225", "Al 1.592 0.919 2.225", "Al -1.592 0.919 2.225", "Al 3.034 0.148 0.012", "Al 1.389 -2.702 0.012", "Al -1.645 2.554 0.012", "Al 1.645 2.554 0.012", "Al -3.034 0.148 0.012", "Al -1.389 -2.702 0.012", "Y 3.191 -1.842 2.329", "Y 0 3.685 2.329", "Y -3.191 -1.842 2.329", "Y 3.257 -1.881 -2.31", "Y 0 3.761 -2.31", "Y -3.257 -1.881 -2.31", "Y 0 0 -4.664", "Y 0 0 4.665"]}, "N in a hole 2.8 Å from a vacancy on the Al site": {"place of the site that lost its atom, Å": [0.0, 1.582, 3.426], "nearest atoms, from there": ["Al 1.377 -2.264 0", "Al -1.377 -2.264 0", "Al 1.363 -0.752 -2.263", "Al -1.363 -0.752 -2.263", "Al 1.363 -0.752 2.263", "Al -1.363 -0.752 2.263", "N 0 2.754 0", "Y 0 2.113 -2.203", "Y 0 2.113 2.203", "Y 3.247 0.218 0", "Y -3.247 0.218 0", "Al 1.841 3.094 0", "Al -1.841 3.094 0", "Al 0 -3.121 -2.277", "Al 0 -3.121 2.277", "Al 3.155 2.284 -2.278", "Al -3.155 2.284 -2.278", "Al 3.155 2.284 2.278", "Al -3.155 2.284 2.278", "Al 0 0.028 4.557", "Al 0 0.028 -4.557", "Y 0 -5.142 0", "Y 3.149 -3.384 -2.281", "Y -3.149 -3.384 -2.281", "Y 3.149 -3.384 2.281", "Y -3.149 -3.384 2.281", "Y 0 5.612 0"]}, "N in a hole 3.6 Å from a vacancy on the Y site": {"place of the site that lost its atom, Å": [0.0, 3.636, 1.142], "nearest atoms, from there": ["Al 1.58 0.912 2.232", "Al 1.58 0.912 -2.232", "Al 0.01 -1.845 2.244", "Al -1.592 0.931 2.244", "Al 0.01 -1.845 -2.244", "Al -1.592 0.931 -2.244", "Al 1.363 -2.645 0", "Al -1.609 2.503 0", "Al 2.992 0.143 0", "Al 1.62 2.52 0", "Al -3.053 0.156 0", "Al -1.391 -2.722 0", "N -3.09 -1.784 0", "Y -3.148 -1.818 2.358", "Y -3.148 -1.818 -2.358", "Y 3.184 -1.846 2.325", "Y -0.007 3.68 2.325", "Y 3.184 -1.846 -2.325", "Y -0.007 3.68 -2.325", "Y -0.011 -0.007 4.679", "Y -0.011 -0.007 -4.679", "Al 4.43 0.987 2.274", "Al 3.07 3.343 2.274", "Al 4.43 0.987 -2.274", "Al 3.07 3.343 -2.274", "Al -4.804 -2.774 0"]}}, "run_times": ["r²SCAN relaxation of the perfect crystal in our DFT code (8 atoms): 15 s on 8 vCPUs (AMD EPYC).", "r²SCAN relaxations from several starts, without symmetry, in our DFT code, 5 runs (72 to 73 atoms): 207 to 2,832 s each on 16 vCPUs (AMD EPYC, Intel Xeon, Intel Xeon 6975P-C, Intel Xeon Platinum 8488C).", "r²SCAN search for lower electronic states in our DFT code, 4 runs (72 to 73 atoms): 205 to 377 s each on 16 vCPUs (AMD EPYC, Intel Xeon, Intel Xeon 6975P-C).", "PBEsol stresses of the perfect crystal, for its volume, in our DFT code (8 atoms): 25 s on 8 vCPUs (AMD EPYC).", "PBEsol search for lower electronic states in our DFT code, 4 runs (72 to 73 atoms): 97 to 180 s each on 16 vCPUs (AMD EPYC, Intel Xeon Platinum 8488C).", "RPBE stresses of the perfect crystal, for its volume, in our DFT code (8 atoms): 26 s on 8 vCPUs (AMD EPYC).", "RPBE search for lower electronic states in our DFT code, 4 runs (72 to 73 atoms): 135 to 253 s each on 16 vCPUs (AMD EPYC, Intel Xeon, Intel Xeon 6975P-C).", "r²SCAN relaxation in our DFT code, 6 runs (288 to 289 atoms): 176 to 474 s each on 16 vCPUs (AMD EPYC, Intel Xeon, Intel Xeon 6975P-C).", "r²SCAN residual resistivity in our DFT code, in which at least one calculation stopped for want of memory, 4 runs: 262 to 1,243 s each on 16 vCPUs (AMD EPYC, AMD EPYC 9755).", "r²SCAN residual resistivity in our DFT code, 4 runs (288 to 289 atoms): 40 to 42 s each on one H100.", "PBEsol residual resistivity in our DFT code, in which at least one calculation stopped for want of memory, 4 runs: 260 to 552 s each on 16 vCPUs (AMD EPYC).", "PBEsol residual resistivity in our DFT code, 4 runs (288 to 289 atoms): 29 to 38 s each on one H100.", "RPBE residual resistivity in our DFT code, in which at least one calculation stopped for want of memory, 4 runs: 233 to 392 s each on 16 vCPUs (AMD EPYC).", "RPBE residual resistivity in our DFT code, 4 runs (288 to 289 atoms): 31 to 37 s each on one H100.", "LAK stresses of the perfect crystal, for its volume, in our DFT code (8 atoms): 49 s on 8 vCPUs (Intel Xeon).", "LAK residual resistivity in our DFT code, in which at least one calculation stopped for want of memory, 4 runs: 96 to 134 s each on 16 vCPUs (AMD EPYC, Intel Xeon).", "LAK residual resistivity in our DFT code, 4 runs (288 to 289 atoms): 47 to 59 s each on one H100.", "r²SCAN residual resistivity in our DFT code, 7 runs (72 to 73 atoms): 71 to 247 s each on 16 vCPUs (AMD EPYC, Intel Xeon, Intel Xeon 6975P-C).", "r²SCAN single point on the perfect supercell in our DFT code, 2 runs (72 to 288 atoms): 18 to 87 s each on 16 vCPUs (AMD EPYC).", "PBEsol single point on the perfect supercell in our DFT code (288 atoms): 58 s on 16 vCPUs (AMD EPYC).", "RPBE single point on the perfect supercell in our DFT code (288 atoms): 57 s on 16 vCPUs (AMD EPYC).", "r²SCAN stresses of the perfect crystal, for its volume, in our DFT code (8 atoms): 35 s on 8 vCPUs (AMD EPYC)."]}